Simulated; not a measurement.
{"formula": "Ca2RuAgN", "space_group": "P4/mmm", "property": "band gap", "method": {"name": "HSE06, without phonons or spin–orbit coupling", "program": "dft", "known_error": "In our tests HSE06 closed several narrow gaps, of up to 0.3 eV, and an optical one of 0.75 eV. A zero can also be false where the real crystal has a lower symmetry."}, "notes": ["The calculation keeps the crystal's symmetry, so it could miss a gap that needs orbitals or charges to order, or atoms to pair."], "structure": {"cell": {"a": 5.042, "c": 3.77}, "sites": [["Ca", "2e", 0, 0.5, 0.5], ["Ru", "1a", 0, 0, 0], ["Ag", "1c", 0.5, 0.5, 0], ["N", "1b", 0, 0, 0.5]], "relaxed_in": "r²SCAN", "starting_structure": "a calculated one from the Alexandria database"}, "values": {"band_gap_eV": 0.0}, "ground_state": {"method": "r²SCAN", "program": "dft", "energy_above_hull_meV_per_atom": 65, "band_gap_eV": 0.0, "magnetic_order": "none"}, "run_times": {"this_property": ["HSE06 single point with band energies (5 atoms, 224 k-points, bands at 8 k-points): 18 s on 16 vCPUs (AMD EPYC).", "HSE06 single point (5 atoms, 224 k-points): 12 s on 16 vCPUs (AMD EPYC).", "Together these used 8.0 vCPU-minutes."]}}